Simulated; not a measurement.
{"formula": "Au2Ga", "space_group": "Cmc2_1", "property": "orbital make-up of the electronic states", "method": {"name": "r²SCAN, with Löwdin's projections of the states", "program": "our DFT code", "known_error": "In our tests on 61 crystals, our DFT code and VASP agreed within 0.05 eV on a centre and 1 point on a share nine times in ten, but another choice of orbitals often changes a share by 10 to 60% of itself, and typically moves a centre by 0.1 eV, or by 0.3 for an early metal's d and 0.7 for a metal's p."}, "notes": ["Our DFT code projects the states on free atoms' orbitals, made orthogonal by Löwdin's method, and our own script averages over energy, so counts and shares are approximate.", "A shell's centre is the mean energy of the middle 80% of its filled states, over all its element's atoms, and its marks are the means around their 10% and 90% points. Its count includes its share of the bonds, so a formally empty shell has one too.", "Energies are from the Fermi level, and states are counted down to −12 eV, or −17 for Ga 4s and Ga 4p. A shell may have gaps between its marks, so its centre is a mean and needn't be a level. Weight in a distant band can pull a mark far out, and the centre too.", "Densities of states are of both spins, and are converged to about 5%, except beside narrow peaks and in dips. Those at the Fermi level are averaged over about 0.1 eV, so beside a steep edge they take in its tail.", "The rest of the states lies in shells that aren't named, such as most elements' outer s, or in no orbital, as between the atoms. Most metals' empty p shells aren't projected on, so their neighbours' counts and shares take in part of that weight.", "These states are calculated without spin–orbit coupling, which would split Au 5d.", "The remaining notes are on the crystal's structure and ground state.", "A real form can lie above another if it is made at high pressure or temperature. DFT can also misrank two forms, as r²SCAN puts rutile above anatase, and hcp Co above bcc."], "values": {"filled_shells": {"Au 5d": {"electrons_per_atom": 9.6, "centre_eV": -5.11, "lower_mark_eV": -6.8, "upper_mark_eV": -3.4}, "Ga 4s": {"electrons_per_atom": 1.4, "centre_eV": -7.02, "lower_mark_eV": -10.0, "upper_mark_eV": -1.3}, "Ga 4p": {"electrons_per_atom": 2.4, "centre_eV": -4.45, "lower_mark_eV": -8.1, "upper_mark_eV": -0.9}}, "states_at_the_fermi_level_per_eV_per_atom": 0.16, "mean_states_per_eV_per_atom_in_ranges_from_the_fermi_level": {"−1.5 to 0 eV": 0.26, "−0.3 to 0 eV": 0.16, "0 to 0.3 eV": 0.2, "0 to 1.5 eV": 0.31}, "shares_at_the_fermi_level_percent": {"Ga 4p": 40, "Au 5d": 21, "Ga 4s": 14, "the rest": 25}, "states_at_the_fermi_level_per_eV_per_atom_of_its_element": {"Au 5d": 0.052, "Ga 4s": 0.071, "Ga 4p": 0.2}}, "structure": {"cell": {"a": 3.362, "b": 17.85, "c": 6.875}, "sites": [["Au", "4a", 0, 0.0356, 0], ["Au", "4a", 0, 0.1771, 0.4011], ["Au", "4a", 0, 0.3298, 0.5458], ["Au", "4a", 0, 0.4137, 0.1761], ["Ga", "4a", 0, 0.2098, 0.7709], ["Ga", "4a", 0, 0.4405, 0.8035]], "relaxed_in": "r²SCAN", "starting_structure": "a measured one from the Crystallography Open Database"}, "ground_state": {"method": "r²SCAN", "program": "our DFT code", "energy_above_hull_meV_per_atom": 20, "magnetic_order": "none"}, "notes_on_the_results": {"notes": ["Within 1.5 eV of the Fermi level the density of states, per eV and atom and averaged over about 0.1 eV, is highest (0.37) at +1.00 eV. Within 1.5 eV of the Fermi level it is lowest (0.16) at −0.10 eV.", "The remaining notes are on the crystal's structure and ground state.", "Another structure of this formula, one from Alexandria in space group P2_1/m, lies 18 meV per atom below the crystal."]}, "run_times": {"this_property": ["Our DFT code, r²SCAN single point with density of states (12 atoms, 605 k-points, 4,000-point k-mesh for the density of states): 2.5 min on 16 vCPUs (AMD EPYC)."]}}